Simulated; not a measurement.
{"formula": "Mg4TiPt5", "space_group": "P4/mmm", "property": "orbital make-up of the electronic states", "method": {"name": "r²SCAN, with Löwdin's projections of the states", "program": "our DFT code", "known_error": "In our tests on 61 crystals, our DFT code and VASP agreed within 0.05 eV on a centre and 1 point on a share nine times in ten, but another choice of orbitals often changes a share by 10 to 60% of itself, and typically moves a centre by 0.1 eV, or by 0.3 for an early metal's d and 0.7 for a metal's p."}, "notes": ["Our DFT code projects the states on free atoms' orbitals, made orthogonal by Löwdin's method, and our own script averages over energy, so counts and shares are approximate.", "A shell's centre is the mean energy of the middle 80% of its filled states, over all its element's atoms, and its marks are the means around their 10% and 90% points. Its count includes its share of the bonds, so a formally empty shell has one too.", "Energies are from the Fermi level, and states are counted down to −12 eV, or −17 for Ti 3d. A shell may have gaps between its marks, so its centre is a mean and needn't be a level. Weight in a distant band can pull a mark far out, and the centre too.", "Densities of states are of both spins, and are converged to about 5%, except beside narrow peaks and in dips. Those at the Fermi level are averaged over about 0.1 eV, so beside a steep edge they take in its tail.", "The rest of the states lies in shells that aren't named, such as most elements' outer s, or in no orbital, as between the atoms. Most metals' empty p shells aren't projected on, so their neighbours' counts and shares take in part of that weight.", "These states are calculated without spin–orbit coupling, which would split Pt 5d.", "The remaining notes are on the crystal's structure and ground state.", "r²SCAN can give a metal moments that are too large, or that the real one lacks, and can choose the wrong order."], "caution": "The crystal's structure or ground state is in some doubt; see the notes after the results.", "structure": {"cell": {"a": 2.947, "c": 17.837}, "sites": [["Mg", "2g", 0, 0, 0.2035], ["Mg", "2g", 0, 0, 0.401], ["Ti", "1a", 0, 0, 0], ["Pt", "1d", 0.5, 0.5, 0.5], ["Pt", "2h", 0.5, 0.5, 0.0984], ["Pt", "2h", 0.5, 0.5, 0.3016]], "relaxed_in": "r²SCAN", "starting_structure": "a calculated one from the Alexandria database"}, "values": {"filled_shells": {"Ti 3d": {"electrons_per_atom": 2.8, "centre_eV": -2.47, "lower_mark_eV": -5.4, "upper_mark_eV": -0.2}, "Pt 5d": {"electrons_per_atom": 9.3, "centre_eV": -3.52, "lower_mark_eV": -5.2, "upper_mark_eV": -1.9}}, "states_at_the_fermi_level_per_eV_per_atom": 0.4, "mean_states_per_eV_per_atom_in_ranges_from_the_fermi_level": {"−1.5 to 0 eV": 0.37, "−0.3 to 0 eV": 0.41, "0 to 0.3 eV": 0.36, "0 to 1.5 eV": 0.44}, "shares_at_the_fermi_level_percent": {"Ti 3d": 36, "Pt 5d": 26, "the rest": 38}, "states_at_the_fermi_level_per_eV_per_atom_of_its_element": {"Ti 3d": 1.43, "Pt 5d": 0.21}}, "ground_state": {"method": "r²SCAN", "program": "our DFT code", "energy_above_hull_meV_per_atom": 9, "magnetic_order": "ferromagnetic", "kind_of_order_is_decided_in_this_method": false}, "notes_on_the_results": {"notes": ["Within 1.5 eV of the Fermi level the density of states, per eV and atom and averaged over about 0.1 eV, is highest (0.54) at +1.15 eV. Within 1.5 eV of the Fermi level it is lowest (0.32) at +0.40 eV.", "The remaining notes are on the crystal's structure and ground state.", "The magnetic order is undecided, since the lowest states are too close to rank with confidence."]}, "run_times": {"this_property": ["Our DFT code, r²SCAN single point with density of states (10 atoms, 432 k-points, 1,936-point k-mesh for the density of states, spin-polarised): 43 s on 16 vCPUs (AMD EPYC)."]}}